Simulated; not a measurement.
{"formula": "Na2Cr2O7", "space_group": "P-1", "property": "relaxed structure and formation energy", "method": {"name": "r²SCAN", "program": "dft", "known_error": "On oxides and halides in our tests, it missed measured formation enthalpies by 0.07 eV per atom and volumes by 1% on average. Its competing phases and elements may have used any of our builds. Put on one zero, their energies agreed within 0.13 meV per atom in nine of ten, but about one magnetic run in fifty ended in another state."}, "notes": ["The hull is built from a list of measured and predicted phases of these elements, in the same method. Most of those were relaxed by a learned potential and then loosely by DFT, which in a few left the potential's cell as it was.", "In our tests the cohesive energies of 22 transition metals missed by 0.4 eV per atom on average, and a compound carries its elements' errors in proportion.", "A label such as Na1 counts that element's sites, in the structure's order.", "The formation energy is relative to bcc Na, antiferromagnetic bcc Cr and O₂ molecules.", "In a chromate or an alkali metal's vanadate, the gap in r²SCAN can be too wide, as four were by 15 to 23% in our tests."], "caution": "Some of these results are doubtful; see the notes after them.", "values": {"formation_energy_eV_per_atom": -1.953, "energy_above_hull_meV_per_atom": 0, "cohesive_energy_eV_per_atom": 4.59, "band_gap_eV": 2.82, "gap_is_direct": false, "least_direct_gap_eV": 2.9, "density_g_per_cm3": 2.78, "volume_Å3_per_atom": 14.21, "magnetic_order": "none", "dimensions_of_bonding": 3, "is_polar": false, "nearest_neighbours_Å": {"Cr–O": 1.6, "Na–O": 2.34}, "neighbours": {"Na1": "6 O at 2.39 to 2.68 Å [1 more O at 3.12 Å]", "Na2": "7 O (6 at 2.34 to 2.56 and 1 at 3.01 Å) [1 more O at 3.47 Å]", "Cr1 and Cr2": "4 O at 1.60 to 1.77 Å [CrO₄ tetrahedron, uneven bonds, angles 105 to 112°]", "O1, O2, O4, O6 and O7": "1 Cr at 1.61 to 1.62 Å and 2 Na at 2.34 to 2.56 Å", "O3": "1 Cr at 1.60 Å and 2 Na at 2.36 and 2.68 Å", "O5": "2 Cr at 1.75 and 1.77 Å (131° apart) and 1 Na at 3.01 Å"}, "shortest_distances_of_other_pairs_Å": {"Cr–Cr": 3.2, "Na–Cr": 3.39, "Na–Na": 3.61}, "lowest_mixture_of_other_formulas": [{"formula": "Na9Cr7O24", "space_group": "R-3c", "share_of_atoms": 0.727, "formation_energy_eV_per_atom": -2.055, "structure_is_by_analogy": true}, {"formula": "NaCr3O8", "space_group": "C2/m", "share_of_atoms": 0.218, "formation_energy_eV_per_atom": -2.023, "structure_is_from": "the Materials Project"}, {"formula": "O2", "space_group": "C2/m", "share_of_atoms": 0.054, "formation_energy_eV_per_atom": -0.028, "structure_is_from": "the Materials Project"}], "energy_above_that_mixture_meV_per_atom": -15}, "measured": ["Measured: cohesive energy 4.4572 eV per atom (enthalpy of atomisation at 298.15 K).", "Measured: cohesive energy 4730.6 kJ/mol (enthalpy of atomisation at 298.15 K).", "Measured: cohesive energy 4730.6 kJ/mol (enthalpy of atomisation at 298 K).", "Measured: density 2.52 g/cm³ (286 K).", "Measured: formation enthalpy -1.8643 eV/atom (298 K).", "Measured: formation enthalpy -465.9 kcal/mol, or -1.837 eV/atom (298 K).", "Measured: formation enthalpy -1978.6 kJ/mol (298 K).", "Measured: volume 14.97 Å³/atom (diffraction).", "Measured: volume 14.51 Å³/atom (diffraction)."], "structure": {"cell": {"a": 6.95, "b": 6.969, "c": 7.322, "alpha": 62.74, "beta": 85.12, "gamma": 82.86}, "sites": [["Na", "2i", 0.128, 0.2312, 0.3317], ["Na", "2i", 0.3404, 0.3855, 0.7456], ["Cr", "2i", 0.156, 0.7489, 0.2434], ["Cr", "2i", 0.3666, 0.8709, 0.8033], ["O", "2i", 0.0021, 0.3905, 0.7779], ["O", "2i", 0.0618, 0.8926, 0.3542], ["O", "2i", 0.2457, 0.7144, 0.7612], ["O", "2i", 0.3325, 0.5828, 0.3727], ["O", "2i", 0.2468, 0.9244, 0.0008], ["O", "2i", 0.3714, 0.1049, 0.6076], ["O", "2i", 0.4176, 0.2416, 0.1229]], "relaxed_in": "r²SCAN", "before_relaxation": {"source": "a calculated one from the Materials Project", "space_group": "P-1", "cell": {"a": 6.713, "b": 6.875, "c": 7.182, "alpha": 66.41, "beta": 89.89, "gamma": 85.48}, "sites": [["Na", "2i", 0.1204, 0.2377, 0.3526], ["Na", "2i", 0.3677, 0.3823, 0.7548], ["Cr", "2i", 0.1522, 0.7451, 0.2376], ["Cr", "2i", 0.3847, 0.8517, 0.8107], ["O", "2i", 0.0322, 0.3366, 0.846], ["O", "2i", 0.0703, 0.9076, 0.3372], ["O", "2i", 0.2327, 0.715, 0.75], ["O", "2i", 0.281, 0.5385, 0.4051], ["O", "2i", 0.3122, 0.8725, 0.0397], ["O", "2i", 0.3844, 0.0908, 0.6371], ["O", "2i", 0.394, 0.2735, 0.1431]]}}, "notes_on_the_results": {"notes": ["DFT reaches this structure both by itself and after a learned potential has taken the relaxation's first steps. No distortion of lower symmetry was looked for, except any that an order of spins or orbitals brings, so the crystal may be unstable against one.", "The crystal's relaxation moved far from the starting structure.", "Through its 6 O, Na1 shares edges with 2 Na, and corners with 2 Na (Na–O–Na 107 to 112°) and 6 Cr. Through its 7 O, Na2 shares edges with 2 Na and 1 Cr, and corners with 2 Na and 6 Cr. Through its 4 O, Cr1 shares corners with 7 Na and 1 Cr (Cr–O–Cr 131°). Through its 4 O, Cr2 shares an edge with 1 Na, and corners with 5 Na and 1 Cr (Cr–O–Cr 131°).", "Another structure of this formula, one built by analogy in space group C2/m, lies 3 meV per atom below the crystal, which counts as a tie, and its volume is about 3% larger.", "No lower state came from starting with parallel or opposed spins.", "The band gap is indirect, from the zone-boundary point k = (0.5, 0.5, 0) to Γ. The least direct gap lies at a point near k = (0.06, −0.14, 0.03). Here k is in the reciprocal axes of the conventional cell."]}, "run_times": {"relaxation_and_ground_state": ["The learned potential PET-OMat, first guess at the structure, which DFT may not use (22 atoms): 15 s on 4 vCPUs (AMD EPYC).", "r²SCAN single point, 4 runs (22 atoms, spin-polarised): from 9 s to 22 s (both of those: 36 k-points) on 16 vCPUs, summing to 57 s.", "r²SCAN single point, 6 runs: from 13 s (22 atoms, 3×3×3 k-mesh, light settings) to 48 s (22 atoms, 72 k-points, spin-polarised, light settings) on 4 vCPUs, summing to 3.0 min.", "r²SCAN relaxation (22 atoms, 36 k-points, 8 steps): 11 s on 16 vCPUs (AMD EPYC).", "r²SCAN relaxation, 2 runs (22 atoms): 16 s (3×3×3 k-mesh, 5 steps) and 2.0 min (36 k-points, 10 steps) on 4 vCPUs (Intel Xeon).", "r²SCAN relaxation (22 atoms, 36 k-points, 2 steps): 3 s on one H100 GPU.", "r²SCAN single point with band energies, 2 runs (22 atoms, 36 k-points): 8 s (bands at 59 k-points) and 10 s (bands at 140 k-points) on 16 vCPUs (AMD EPYC).", "Together these used 45 vCPU-minutes and 3 s of an H100."]}}